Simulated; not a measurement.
{"formula": "CuGaTeSe", "space_group": "Cc", "property": "point defect", "of": {"defect": "Fe on Cu's site"}, "method": {"name": "r²SCAN+rVV10 supercell at one k-point, searched from several starting structures in PBEsol, corrected for its size, and set against HSE06's band edges", "program": "VASP 6.6.1, with our DFT code for the band edges and the permittivity, and pydefect 0.10.1 for the correction", "known_error": "Twenty-nine levels of Ti to Cu, nearly all in tetrahedral semiconductors, were 0.2 eV from measured ones on average, but both in gaps of over 3.5 eV were 0.8 too high; formation energies were 0.5 eV off for Schottky and Frenkel pairs, nearly all in halides, and a like calculation of neutral oxygen vacancies was 0.8 eV off."}, "notes": ["Charges from +3 to −3 were calculated, in a supercell of 48 atoms whose images lie 10.8 Å apart. There, at one mean-value k-point, away from Γ, VASP relaxed 36 defect structures with PBEsol, and then, with r²SCAN+rVV10, the best at each charge that the defect held. A relaxation stops, often at its first step in the second functional, once it is predicted to gain under 4 meV more in the first or 8 meV in the second, and that gain is counted. One that runs out of steps may have up to 50 meV left. The size correction (after Kumagai and Oba) uses a static permittivity of 12.4 to 13.5 by axis.", "Where Fe has a partly filled d or f shell, its levels are less sure, since r²SCAN misplaces such a shell.", "The remaining notes are on the crystal's structure and ground state.", "r²SCAN+rVV10 puts Cu's and Ag's filled d levels too high, so such a compound's gap is typically 0.6 to 1.1 eV too narrow, and can close."], "caution": "Some of these results are doubtful; see the notes after them.", "structure": {"cell": {"a": 8.189, "b": 8.187, "c": 7.026, "beta": 125.01}, "sites": [["Cu", "4a", 0, 0.138, 0], ["Ga", "4a", 0.0242, 0.3854, 0.4995], ["Te", "4a", 0.1337, 0.1195, 0.7503], ["Se", "4a", 0.1417, 0.3725, 0.2492]], "relaxed_in": "r²SCAN+rVV10", "starting_structure": "a calculated one from the Open Quantum Materials Database"}, "values": {"host_band_gap_eV": 1.36, "stable_charges": [1, 0], "transition_levels": [{"charges": "+1/0", "above_valence_band_eV": 0.61, "below_conduction_band_eV": 0.74}], "formation_energy_with_fermi_level_at_valence_band_top_eV": {"+1": 0.07, "0": 0.68, "-1": 2.71}, "formation_energy_with_fermi_level_in_mid_gap_eV": 0.68, "growth_for_these_energies": {"favours_the_defect": "most", "chemical_potentials_from_elements_at_0_K_eV": {"Fe": 0.0, "Cu": -0.12}, "in_equilibrium_with": ["the phases into which the crystal would decompose, in its place", "elemental Fe", "solid CuGaSe₂ from the Materials Project", "solid CuGaTe₂ from the Materials Project", "solid FeSe from the Materials Project", "solid Ga₂TeSe₂ from the Materials Project"]}, "unpaired_electrons": {"+1": 4, "0": 3}, "capture_of_a_carrier": {"charge_before": 1, "captures": "electron", "zero_phonon_line_eV": 0.74, "relaxation_energy_eV": 0.13, "mean_phonon_energy_meV": 19, "huang_rhys_factor": 6.6, "classical_barrier_to_nonradiative_capture_eV": 0.75, "emission_peak_if_radiative_eV": 0.62, "emission_width_at_300_K_eV": 0.2}}, "ground_state": {"method": "r²SCAN+rVV10", "program": "our DFT code", "energy_above_hull_meV_per_atom": 14, "magnetic_order": "none"}, "notes_on_the_results": {"notes": ["Aligned by the mean electrostatic potential, HSE06's valence-band top lies 0.47 eV below r²SCAN+rVV10's, and its conduction-band bottom 0.23 eV above r²SCAN+rVV10's, whose gap is 0.67 eV with the supercell's settings. These values leave out spin–orbit coupling, which narrows the ground state's gap by 0.08 eV. Unless it is said below, a deep level stays put while those edges move, so its depth changes by that edge's shift.", "At a charge of +1, with four unpaired electrons and 91% of the atoms' spin on one Fe, it has 2 Se at 2.44 Å and 2 Te at 2.62 to 2.65 Å, where Cu had 2 Se at 2.40 Å and 2 Te at 2.55 Å. At a charge of 0, with three unpaired electrons and 97% of the atoms' spin on one Fe, it has 2 Se at 2.42 Å and 2 Te at 2.58 Å, where Cu had 2 Se at 2.40 Å and 2 Te at 2.55 Å.", "These energies put the crystal 14 meV per atom above its competing phases of other formulas, which is within the functional's error, so it is taken as level with them, which narrows the chemical potentials' range or fixes them.", "At a charge of +1 the defect can capture an electron from the conduction-band bottom, which frees 0.74 eV. The atoms then move, by 1.6 amu^½ Å in mass-weighted distance, and give 0.13 eV to phonons, so the emission peaks at 0.62 eV. Of that relaxation, 0.03 eV is the correction for the cell's size, mostly for the ions' polarisation beyond it. The motion and its forces are only those within the cell. By the forces that set off that motion, the phonons' mean energy is 19 meV, and so the Huang–Rhys factor is 6.6. That makes the band 0.12 eV wide at half its height in the cold, and 0.20 eV at 300 K. The two states' parabolas cross 0.75 eV up, which is the classical barrier to capture without light. Any error in HSE06's gap passes into these energies. Stiff modes rule the phonons' mean energy, so the Huang–Rhys factor is a lower bound. This isn't the light of a transition within Fe's own d or f shells, which wasn't calculated. In our tests in GaN, this method's emission peaks were 0.15 to 0.9 eV too low.", "These numbers aren't settled, and are only for information. With the Fermi level at the valence-band top, the formation energy came out at 2.70 eV at a charge of +3.", "With the Fermi level at the valence-band top, the formation energy is 7.27 eV at a charge of −3. By these runs that charge is never stable, and in a larger cell the defect may not keep it.", "At a charge of −1, where it isn't stable, the last carriers may be the band's own, which only so small a cell holds near the defect. Only the nearest neighbours are listed, so longer bonds may be left out."]}, "run_times": {"this_property": ["Our DFT code, r²SCAN single point, 2 runs (8 atoms): 7 s (60 k-points) and 16 s (200 k-points) on 4 vCPUs (AMD EPYC).", "Our DFT code, r²SCAN single point with band energies (8 atoms, 128 k-points, bands at 172 k-points): 19 s on 16 vCPUs (AMD EPYC).", "Our DFT code, r²SCAN single point with band energies (8 atoms, 128 k-points, bands at 5 k-points): 12 s on 4 vCPUs (AMD EPYC).", "Our DFT code, HSE06 single point with band energies (8 atoms, 75 k-points, bands at 2 k-points): 2.0 min on 16 vCPUs (AMD EPYC).", "Our DFT code, r²SCAN single point with band energies (8 atoms, 100 k-points, bands at 4 k-points): 14 s on 4 vCPUs (AMD EPYC).", "Our DFT code, r²SCAN DFPT Γ-point phonons, permittivity and Born charges with their ground state (8 atoms, 200 k-points, further k-points of its own for the field's response): 4.8 min on 16 vCPUs (AMD EPYC).", "pydefect, finite-size charge corrections, 40 runs: 2 to 4 s each on 4 vCPUs, summing to 95 s.", "Its runs, timed or not, include those on the perfect crystal, and any on an element, but not those behind its hull of competing phases."]}}